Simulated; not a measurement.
{"formula": "CuPdSe", "space_group": "C2/m", "property": "orbital make-up of the electronic states", "method": {"name": "r²SCAN, with Löwdin's projections of the states", "program": "our DFT code", "known_error": "In our tests on 61 crystals, our DFT code and VASP agreed within 0.05 eV on a centre and 1 point on a share nine times in ten, but another choice of orbitals often changes a share by 10 to 60% of itself, and typically moves a centre by 0.1 eV, or by 0.3 for an early metal's d and 0.7 for a metal's p."}, "notes": ["Our DFT code projects the states on free atoms' orbitals, made orthogonal by Löwdin's method, and our own script averages over energy, so counts and shares are approximate.", "A shell's centre is the mean energy of the middle 80% of its filled states, over all its element's atoms, and its marks are the means around their 10% and 90% points. Its count includes its share of the bonds, so a formally empty shell has one too.", "Energies are from the Fermi level, and states are counted down to −12 eV, or −17 for Se 4p. A shell may have gaps between its marks, so its centre is a mean and needn't be a level. Weight in a distant band can pull a mark far out, and the centre too.", "Densities of states are of both spins, and are converged to about 5%, except beside narrow peaks and in dips. Those at the Fermi level are averaged over about 0.1 eV, so beside a steep edge they take in its tail.", "The rest of the states lies in shells that aren't named, such as most elements' outer s, or in no orbital, as between the atoms. Most metals' empty p shells aren't projected on, so their neighbours' counts and shares take in part of that weight.", "These states are calculated without spin–orbit coupling, which would split Se 4p."], "structure": {"cell": {"a": 8.673, "b": 3.723, "c": 6.251, "beta": 104.11}, "sites": [["Cu", "4i", 0.1251, 0, 0.424], ["Pd", "4i", 0.3996, 0, 0.2705], ["Se", "4i", 0.324, 0, 0.8084]], "relaxed_in": "r²SCAN", "starting_structure": "a calculated one from the Alexandria database"}, "values": {"filled_shells": {"Cu 3d": {"electrons_per_atom": 9.7, "centre_eV": -2.73, "lower_mark_eV": -4.3, "upper_mark_eV": -1.5}, "Pd 4d": {"electrons_per_atom": 9.3, "centre_eV": -2.7, "lower_mark_eV": -5.0, "upper_mark_eV": -1.1}, "Se 4p": {"electrons_per_atom": 4.5, "centre_eV": -4.38, "lower_mark_eV": -6.6, "upper_mark_eV": -0.7}}, "states_at_the_fermi_level_per_eV_per_atom": 0.53, "mean_states_per_eV_per_atom_in_ranges_from_the_fermi_level": {"−1.5 to 0 eV": 0.79, "−0.3 to 0 eV": 0.65, "0 to 0.3 eV": 0.53, "0 to 1.5 eV": 0.29}, "shares_at_the_fermi_level_percent": {"Se 4p": 41, "Pd 4d": 35, "Cu 3d": 15, "the rest": 9}, "states_at_the_fermi_level_per_eV_per_atom_of_its_element": {"Cu 3d": 0.24, "Pd 4d": 0.55, "Se 4p": 0.65}}, "ground_state": {"method": "r²SCAN", "program": "our DFT code", "energy_above_hull_meV_per_atom": 108, "magnetic_order": "none"}, "notes_on_the_results": {"notes": ["Within 1.5 eV of the Fermi level the density of states, per eV and atom and averaged over about 0.1 eV, is highest (1.58) at the lower end of that range. Within 1.5 eV of the Fermi level it is lowest (0.080) at +0.95 eV."]}, "run_times": {"this_property": ["Our DFT code, r²SCAN single point with density of states (6 atoms, 600 k-points, 3,971-point k-mesh for the density of states): 39 s on 16 vCPUs (Intel Xeon)."]}}